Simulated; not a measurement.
{"material": "amorphous SiO₂/largely crystalline HfO₂ with an oxide layer of 75% Rb and 25% Nb", "family": "dipole layers between amorphous silica and largely crystalline hafnia", "design": {"dopant": "Nb", "codopant": "Rb", "share": 75}, "added_cations_1e14_per_cm2": {"Nb": 1.81, "Rb": 5.44}, "method": "Learned potentials made this structure. NEP89 quenched the two films, and PET-MAD relaxed them, and then, with every mass set to 25 u, melted the middle of the stack at 5000 K, held it at 3200 K for 4.5 ps, cooled it to 1400 K in 9 ps and then to 100 K, and relaxed it. r²SCAN at 500 eV (PAW, Γ point, dipole correction) then relaxed it for up to 12 steps, towards 0.12 eV/Å. Atoms tagged 0 stayed where the potentials put them, and those tagged 2 moved as one body. The undoped stacks' and crystalline oxides' values were calculated beforehand in the DFT code, with the same PAW files. A threshold shift is the vacuum step of a blank, which is the same stack with a layer of HfO₂, less this stack's.", "check_against_measurements": "This method missed its check: for six elements, differences between mean shifts were 0.32 V off, where 0.25 was allowed and predicting no change gives 0.44. That supports a large change's direction, and not its size. The other quantities are unchecked. No measured shift was compared for Nb. No measured shift was compared for Rb.", "limits": "There is no silicon channel, gate metal or fixed charge, and the layer was put at the interface by hand. The potentials have no explicit long-range electrostatics. PET-MAD's energies favour large dipoles more than r²SCAN's do, so it probably exaggerates differences between layers. The slab's free faces can set its gap. The melt's height is fixed by an assumed volume for each oxide, which the added thickness mostly repeats.", "note": "This is one small glass. Its step scatters from glass to glass by 0.6 to 1.2 V, depending on the layer, so only the mean of many is a prediction. A state's shares are as the DFT code divides it among the atoms, and another division would give other shares.", "zero_of_the_shifts": "The blank only adds HfO₂ to HfO₂, which should shift nothing, yet its vacuum step lies 0.26 ± 0.05 V from that of the stack with no layer, for an unknown cause. So the zero of these shifts is unsure by about that much, and those from the blank were mostly more negative than the measured ones.", "threshold_shift_of_all_cells_V": {"mean": -1.664, "standard_error": 0.115, "cells": 126, "mean_from_the_stack_with_no_layer": -1.396}, "r2SCAN": {"vacuum_step_hafnia_less_silica_eV": 0.283, "slab_gap_eV": 3.111, "highest_filled_state_shares": {"O": 0.92, "Si": 0.0, "Hf": 0.06, "Rb": 0.01, "Nb": 0.0}, "lowest_empty_state_shares": {"O": 0.3, "Si": 0.0, "Hf": 0.05, "Rb": 0.0, "Nb": 0.64}, "threshold_shift_V": -2.282, "largest_force_left_eV_per_angstrom": 0.118, "dopants": {"Nb": {"effective_coordination_number": 5.13, "oxygen_bond_angstrom": 1.966, "share_of_its_oxygens_on_Si": 0.0, "share_of_its_oxygens_on_Hf": 1.0}, "Rb": {"effective_coordination_number": 5.23, "oxygen_bond_angstrom": 2.932, "share_of_its_oxygens_on_Si": 0.54, "share_of_its_oxygens_on_Hf": 0.67}}, "Si_O_Si_bridges": 45, "oxygens_on_one_Si": 6, "O_O_bonds": 0}, "HSE06_on_that_structure": {"vacuum_step_hafnia_less_silica_eV": 0.188, "slab_gap_eV": 4.178}, "structure_from_the_learned_potentials": {"cell_angstrom": [10.5, 10.5, 30.0], "elements": "O O O O Si O O Si O O O Si O O Si O O Si O O O O O O O O O O Si O Si O Si O O Si O Si O O O O Si O Si O O Si O O Si Si Si O O Si O O O O O Si Si O Si Si O Si Si Si O O O O O O O O O O O Hf Hf O Hf Hf O O O O O O O O O O O O O Hf O Hf O Hf O O O Hf O O O O Hf O O O O O Hf O Hf O Hf Hf Hf Hf Hf Hf Hf Hf O O O Hf Hf O O Hf O O O Hf O Hf O O O O Rb Nb Rb O Nb Rb Rb O O Rb Rb O", "tags": "1011110101001111001100110100100110001000100101010101011100000001010010011121111122212121112221212222221212111222111122121121111121221222222211121111111111111111", "positions_angstrom": [[0.991, 1.688, 10.322], [8.316, 8.392, 5.676], [4.17, 3.594, 11.933], [0.66, 10.374, 12.234], [1.113, 1.384, 11.94], [8.963, 1.764, 14.66], [6.318, 6.711, 5.497], [4.009, 2.086, 11.4], [1.421, 1.264, 5.751], [5.1, 5.87, 12.783], [6.534, 1.057, 6.176], [5.37, 5.598, 6.189], [3.787, 9.685, 10.257], [4.277, 5.486, 10.099], [8.925, 7.352, 10.987], [0.234, 2.485, 12.717], [9.181, 1.003, 5.817], [1.27, 0.757, 9.048], [8.068, 6.193, 11.784], [7.391, 5.773, 14.316], [0.269, 9.429, 5.952], [5.67, 9.144, 5.984], [9.95, 4.248, 14.567], [3.075, 7.511, 9.031], [2.613, 5.385, 7.792], [6.463, 4.349, 11.041], [7.86, 4.992, 8.353], [8.038, 2.604, 7.534], [5.016, 4.913, 11.458], [3.978, 0.631, 5.952], [2.709, 4.539, 6.408], [9.664, 6.407, 9.924], [2.523, 8.695, 9.968], [3.137, 3.019, 6.705], [5.168, 0.045, 8.249], [8.206, 8.943, 8.576], [9.914, 8.043, 12.059], [0.126, 0.5, 6.334], [1.202, 4.577, 5.815], [2.591, 0.856, 8.121], [2.732, 1.513, 12.249], [9.595, 8.329, 7.997], [6.825, 8.054, 6.258], [1.334, 9.67, 9.467], [2.78, 1.459, 6.62], [3.797, 1.977, 9.777], [8.992, 4.563, 6.014], [7.958, 4.548, 11.619], [10.44, 6.802, 6.023], [5.241, 0.948, 11.244], [10.389, 5.257, 6.496], [0.848, 8.757, 12.472], [3.793, 6.082, 8.632], [1.358, 8.378, 13.888], [9.044, 4.002, 10.485], [5.801, 6.05, 14.339], [3.939, 5.173, 5.52], [8.042, 10.459, 8.01], [7.034, 8.044, 7.887], [0.086, 0.824, 7.947], [4.993, 6.322, 7.589], [9.786, 8.22, 6.382], [7.77, 4.099, 7.003], [8.163, 8.581, 10.177], [9.235, 4.966, 9.222], [4.571, 0.494, 9.707], [6.305, 4.276, 6.345], [5.329, 0.082, 6.626], [9.48, 2.957, 13.725], [7.97, 1.132, 6.898], [10.423, 5.112, 8.131], [1.973, 8.127, 11.384], [4.806, 2.37, 18.754], [7.525, 1.661, 18.799], [5.722, 7.035, 24.449], [9.824, 6.977, 20.83], [4.481, 3.666, 20.882], [7.441, 8.963, 18.683], [4.751, 0.019, 20.805], [7.017, 3.438, 20.627], [8.484, 1.783, 22.687], [1.764, 8.78, 24.075], [4.35, 0.032, 22.976], [1.845, 3.542, 20.859], [9.598, 3.534, 22.976], [5.993, 5.327, 20.355], [5.762, 5.278, 22.493], [1.838, 6.865, 20.625], [2.306, 4.984, 18.885], [10.004, 6.69, 16.112], [8.164, 7.03, 24.501], [2.912, 0.031, 24.5], [3.235, 5.282, 22.688], [2.289, 1.794, 19.199], [0.471, 7.033, 24.447], [10.055, 2.053, 18.729], [5.722, 3.531, 24.451], [0.514, 8.78, 22.49], [2.912, 3.531, 24.503], [1.764, 5.281, 24.075], [8.163, 0.031, 24.499], [7.016, 8.78, 24.076], [2.217, 8.856, 19.198], [1.764, 1.779, 24.075], [9.812, 3.508, 20.828], [0.512, 5.282, 22.489], [10.136, 0.04, 20.624], [0.672, 8.568, 20.367], [4.587, 7.063, 20.847], [3.235, 1.782, 22.687], [8.486, 8.78, 22.686], [8.484, 5.282, 22.685], [8.489, 6.962, 18.91], [5.036, 8.179, 18.571], [9.862, 8.65, 18.848], [7.131, 7.108, 20.444], [8.163, 3.533, 24.503], [5.762, 1.773, 22.493], [8.68, 5.428, 15.872], [0.512, 1.772, 22.491], [6.013, 1.668, 20.305], [7.297, 10.495, 20.564], [7.015, 1.779, 24.077], [5.923, 8.827, 20.285], [5.258, 6.734, 16.971], [0.711, 5.244, 20.365], [0.676, 1.915, 20.363], [9.8, 1.956, 16.572], [4.349, 3.532, 22.979], [8.526, 3.522, 19.168], [2.912, 7.031, 24.501], [5.763, 8.779, 22.493], [5.504, 7.533, 14.964], [9.6, 0.032, 22.974], [7.015, 5.281, 24.077], [3.235, 8.781, 22.686], [0.472, 3.533, 24.445], [4.35, 7.033, 22.976], [5.722, 0.032, 24.449], [0.471, 0.032, 24.447], [4.84, 5.458, 18.675], [3.284, 7.117, 19.138], [8.66, 3.661, 17.01], [9.6, 7.032, 22.974], [3.295, 7.019, 17.107], [9.06, 0.135, 17.171], [9.897, 5.323, 18.846], [7.433, 5.167, 18.971], [1.813, 4.898, 16.157], [8.626, 10.367, 19.008], [1.201, 5.485, 12.653], [5.143, 5.135, 15.531], [3.286, 3.373, 19.407], [4.065, 9.193, 13.346], [1.362, 9.152, 16.563], [8.232, 3.509, 12.799], [1.082, 2.046, 16.18], [8.427, 8.824, 15.111], [6.054, 2.577, 16.345], [7.414, 6.721, 17.069]]}, "structure_after_r2SCAN": {"cell_angstrom": [10.5, 10.5, 30.0], "elements": "O O O O Si O O Si O O O Si O O Si O O Si O O O O O O O O O O Si O Si O Si O O Si O Si O O O O Si O Si O O Si O O Si Si Si O O Si O O O O O Si Si O Si Si O Si Si Si O O O O O O O O O O O Hf Hf O Hf Hf O O O O O O O O O O O O O Hf O Hf O Hf O O O Hf O O O O Hf O O O O O Hf O Hf O Hf Hf Hf Hf Hf Hf Hf Hf O O O Hf Hf O O Hf O O O Hf O Hf O O O O Rb Nb Rb O Nb Rb Rb O O Rb Rb O", "tags": "1011110101001111001100110100100110001000100101010101011100000001010010011121111122212121112221212222221212111222111122121121111121221222222211121111111111111111", "positions_angstrom": [[1.031, 1.725, 10.287], [8.316, 8.392, 5.676], [4.26, 3.543, 11.929], [0.641, 10.381, 12.098], [1.134, 1.388, 11.9], [8.876, 1.493, 14.508], [6.318, 6.711, 5.497], [4.044, 2.056, 11.392], [1.421, 1.264, 5.751], [5.094, 5.862, 12.717], [6.534, 1.057, 6.176], [5.37, 5.598, 6.189], [3.786, 9.673, 10.236], [4.283, 5.442, 10.063], [8.92, 7.34, 10.986], [0.221, 2.43, 12.683], [9.181, 1.003, 5.817], [1.27, 0.757, 9.048], [8.147, 6.15, 11.828], [7.327, 5.491, 14.26], [0.269, 9.429, 5.952], [5.67, 9.144, 5.984], [9.848, 3.952, 14.619], [3.084, 7.507, 9.026], [2.613, 5.385, 7.792], [6.502, 4.379, 10.989], [7.86, 4.992, 8.353], [8.038, 2.604, 7.534], [5.038, 4.886, 11.416], [3.978, 0.631, 5.952], [2.709, 4.539, 6.408], [9.618, 6.43, 9.877], [2.52, 8.688, 9.958], [3.137, 3.019, 6.705], [5.168, 0.045, 8.249], [8.206, 8.943, 8.576], [9.914, 8.064, 12.027], [0.126, 0.5, 6.334], [1.202, 4.577, 5.815], [2.591, 0.856, 8.121], [2.751, 1.495, 12.221], [9.595, 8.329, 7.997], [6.825, 8.054, 6.258], [1.34, 9.665, 9.433], [2.78, 1.459, 6.62], [3.832, 1.969, 9.765], [8.992, 4.563, 6.014], [7.984, 4.502, 11.622], [10.44, 6.802, 6.023], [5.264, 0.91, 11.231], [10.389, 5.257, 6.496], [0.843, 8.8, 12.42], [3.793, 6.082, 8.632], [1.337, 8.475, 13.852], [9.071, 3.991, 10.467], [5.762, 5.892, 14.292], [3.939, 5.173, 5.52], [8.042, 10.459, 8.01], [7.034, 8.044, 7.887], [0.086, 0.824, 7.947], [4.993, 6.322, 7.589], [9.786, 8.22, 6.382], [7.77, 4.099, 7.003], [8.143, 8.578, 10.176], [9.235, 4.966, 9.222], [4.581, 0.476, 9.711], [6.305, 4.276, 6.345], [5.329, 0.082, 6.626], [9.41, 2.747, 13.666], [7.97, 1.132, 6.898], [10.423, 5.112, 8.131], [1.966, 8.129, 11.367], [4.704, 2.133, 18.66], [7.424, 1.392, 18.698], [5.594, 6.78, 24.338], [9.702, 6.719, 20.709], [4.376, 3.423, 20.775], [7.347, 8.696, 18.599], [4.636, -0.23, 20.683], [6.906, 3.173, 20.511], [8.357, 1.529, 22.575], [1.637, 8.526, 23.964], [4.223, -0.223, 22.865], [1.748, 3.288, 20.756], [9.471, 3.279, 22.864], [5.884, 5.07, 20.271], [5.635, 5.024, 22.382], [1.712, 6.606, 20.507], [2.22, 4.734, 18.782], [10.022, 6.46, 15.718], [8.036, 6.775, 24.39], [2.784, -0.223, 24.388], [3.108, 5.027, 22.576], [2.176, 1.54, 19.082], [0.344, 6.779, 24.336], [9.973, 1.849, 18.602], [5.594, 3.276, 24.339], [0.386, 8.525, 22.379], [2.785, 3.276, 24.392], [1.636, 5.026, 23.964], [8.036, -0.224, 24.388], [6.889, 8.526, 23.965], [2.126, 8.61, 19.123], [1.637, 1.525, 23.964], [9.706, 3.272, 20.703], [0.385, 5.027, 22.378], [10.014, -0.203, 20.482], [0.572, 8.318, 20.266], [4.46, 6.806, 20.724], [3.108, 1.528, 22.575], [8.359, 8.526, 22.575], [8.356, 5.028, 22.574], [8.39, 6.734, 18.921], [4.939, 7.939, 18.468], [9.776, 8.396, 18.735], [7.003, 6.874, 20.407], [8.035, 3.278, 24.392], [5.635, 1.519, 22.382], [8.63, 5.234, 15.838], [0.384, 1.518, 22.38], [5.908, 1.41, 20.207], [7.198, 10.24, 20.471], [6.887, 1.525, 23.966], [5.81, 8.583, 20.203], [5.182, 6.527, 16.922], [0.6, 4.982, 20.24], [0.566, 1.673, 20.249], [9.689, 1.711, 16.462], [4.222, 3.278, 22.868], [8.409, 3.267, 19.054], [2.785, 6.776, 24.389], [5.636, 8.525, 22.382], [5.538, 7.374, 14.939], [9.473, -0.222, 22.863], [6.888, 5.027, 23.966], [3.108, 8.527, 22.575], [0.344, 3.279, 24.334], [4.223, 6.779, 22.865], [5.595, -0.222, 24.338], [0.344, -0.223, 24.336], [4.776, 5.212, 18.554], [3.164, 6.862, 19.037], [8.521, 3.407, 16.922], [9.473, 6.778, 22.863], [3.213, 6.768, 16.994], [8.964, -0.104, 17.081], [9.824, 5.109, 18.679], [7.362, 4.95, 18.939], [1.839, 4.455, 16.118], [8.52, 10.111, 18.919], [0.91, 5.77, 13.294], [5.013, 4.965, 15.403], [3.179, 3.112, 19.317], [4.072, 9.042, 13.368], [1.243, 8.973, 16.532], [8.211, 3.362, 12.714], [0.972, 1.726, 16.048], [8.334, 8.633, 15.027], [5.911, 2.385, 16.224], [7.401, 6.477, 16.997]]}, "run_times": ["melt and quench of 2 cells with the learned potential PET-MAD, 64 runs (160 atoms): 2,134 to 6,205 s each on 4 vCPUs (AMD EPYC, Intel Xeon).", "r²SCAN relaxation, 126 runs (160 atoms): 122 to 906 s each on 16 vCPUs (AMD EPYC, Intel Xeon).", "HSE06 single point, 4 runs (160 atoms): 405 to 897 s each on 16 vCPUs (AMD EPYC, Intel Xeon)."]}